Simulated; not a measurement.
{"formula": "Mg2AgIn2", "space_group": "Amm2", "property": "optical response and colour of a metal", "method": {"name": "r²SCAN", "program": "dft", "known_error": "In our tests on 21 metals, its reflectance near 633 nm missed the measured one by 4 percentage points in the median, but by 19 to 28 in copper, TiN and AuAl₂, and in an earlier test by 38 in VN."}, "notes": ["The spectrum is that of independent particles, without local fields or spin–orbit coupling. The free electrons' damping isn't calculated, but taken as 0.1 eV. The transitions between bands are smeared by 0.1 eV, and their lifetimes, which would smooth peaks and dips, are left out.", "A reflectance is a flat surface's at normal incidence, and the colour is that of its mirror reflection in daylight. They and ε are means over polarisations. The film is free-standing and has that mean ε, and the sunlight is AM1.5G. The sphere is far smaller than the wavelength, and a value for a range is a mean over photon energy. The dip is the lowest clear local minimum from 390 to 750 nm, and its place is only rough.", "r²SCAN puts the filled d bands of Ag too high, so any transitions from them begin too low, in a true metal by some tenths of an eV.", "The lowest plasmon is taken as the first energy at which ε₁ rises through zero with an ε₂ under 2, or under 5 if that zero is sharp. The strongest peak of energy loss can lie far higher. Over 8 eV ε₁ often grazes zero, so the plasmon can be many eV wide, and another zero could have counted. Its energy hasn't been tested against measurement."], "structure": {"cell": {"a": 3.186, "b": 4.596, "c": 14.836}, "sites": [["Mg", "2a", 0, 0, 0], ["Mg", "2a", 0, 0, 0.2234], ["Ag", "2b", 0.5, 0, 0.4184], ["In", "2b", 0.5, 0, 0.6081], ["In", "2b", 0.5, 0, 0.8138]], "relaxed_in": "r²SCAN", "starting_structure": "a calculated one from the Alexandria database"}, "values": {"unscreened_plasma_energy_of_free_electrons_eV": 7.92, "least_unscreened_plasma_energy_over_polarisations_eV": 7.34, "polarisation_of_plasmon_and_onset": "along a", "lowest_plasmon_eV": 10.68, "interband_onset_eV": null, "reflectance_percent": {"450 nm": 84, "550 nm": 83, "633 nm": 79, "650 nm": 78}, "permittivity_at_633_nm": {"ε1": -27, "ε2": 26}, "dip_in_reflectance": {"wavelength_nm": 690, "reflectance_percent": 77}, "interband_ε2": {"0.5 eV": 83, "0.75 eV": 45, "1 eV": 40, "1.25 eV": 29, "1.5 eV": 29, "2 eV": 24, "3 eV": 5.8, "5 eV": 1.4}, "plasmonic_quality_−ε1/ε2_at_633_nm": 1.0, "colour_CIELAB": {"L*": 93, "a*": -1, "b*": -1, "C*": 2}, "sunlight_absorbed_by_an_opaque_piece_percent": 17, "daylight_through_a_10_nm_film_percent": 15, "width_of_hyperbolic_range_eV": 0.0, "absorption_of_a_small_sphere_in_water_um2_per_um3": {"400 to 700 nm": 6.6, "700 to 1350 nm": 2.4}, "mean_interband_ε2_from_800_to_2500_nm": 42}, "ground_state": {"method": "r²SCAN", "program": "dft", "energy_above_hull_meV_per_atom": 49, "magnetic_order": "none"}, "notes_on_the_results": {"notes": ["The free electrons' plasma energy is 7.92 eV (8.3 along a, 7.3 along b and 8.1 along c). The plasmon is given for light polarised along a, where the crystal conducts best. With the transitions between bands, the lowest plasmon lies at 10.68 eV, where that polarisation's ε₁ rises through zero and ε₂, with the free electrons' part, is 0.52.", "For light polarised along a, the ε₂ of the transitions between bands is already over 1 at 0.3 eV, the lowest energy that is looked at, so no onset is given. A clear window, in which it stays under 1 just above the plasmon, is looked for only where the plasmon lies under 5 eV.", "At 633 nm, by axis, ε is −31 + 25i along a, −15 + 35i along b and −36 + 19i along c. Depending on the polarisation, it reflects 81% along a, 70% along b and 86% along c, a contrast of 16 points.", "The absorption of a small sphere of it in water has no strong, clear peak between 0.5 and 5 eV, but rises to 262 μm² per μm³ by 5 eV. The sphere's plasmon needs ε₁ near −3.5 and a small ε₂."]}, "run_times": {"this_property": ["r²SCAN single point with independent-particle optics (5 atoms, 560 k-points, 140-point k-mesh for the optics, 67 bands, k·p interpolation between the k-points): 46 s on 4 vCPUs (AMD EPYC)."]}}